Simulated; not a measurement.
{"formula": "Rb2NaCaCl5", "space_group": "Cmcm", "property": "effective masses", "method": {"name": "r²SCAN+rVV10 without spin–orbit coupling or phonons, as the bare bands' conductivity masses, averaged over each edge's carriers at 300 K", "program": "The DFT code and BoltzTraP2 26.3.1", "known_error": "In our tests against HSE06 with spin–orbit coupling, r²SCAN's mean masses were 8% off for the electrons of 12 semiconductors and 13% off for the holes of nine, which were mostly too light."}, "notes": ["A carrier's mass is the harmonic mean over directions.", "The distance to the next band is the least at one k-point, among the states within 0.1 eV of the edge.", "The remaining notes are on the crystal's structure and ground state.", "The gap of a halide in r²SCAN+rVV10 is typically 25 to 35% too narrow, by our tests."], "values": {"electron_mass_mₑ": 0.54, "electron_masses_by_direction_mₑ": {"along a": 0.48, "along c": 0.52, "along b": 0.66}, "electron_density_of_states_mass_mₑ": 0.52, "effective_density_of_conduction_states_at_300_K_per_cm3": 9.3e+18, "conduction_bottom_at": "Γ", "distance_to_the_next_conduction_band_eV": 0.1, "hole_mass_mₑ": 1.9, "hole_masses_by_direction_mₑ": {"along c": 0.98, "along a": 2.0, "along b": 21}, "hole_density_of_states_mass_mₑ": 2.3, "effective_density_of_valence_states_at_300_K_per_cm3": 8.5e+19, "valence_top_at": "Γ", "distance_to_the_next_valence_band_eV": 0.12}, "structure": {"cell": {"a": 4.305, "b": 19.588, "c": 11.991}, "sites": [["Rb", "8f", 0, 0.3808, 0.0326], ["Na", "4c", 0, 0.0091, 0.25], ["Ca", "4c", 0, 0.7257, 0.25], ["Cl", "4a", 0, 0, 0], ["Cl", "4c", 0, 0.5867, 0.25], ["Cl", "4c", 0, 0.8663, 0.25], ["Cl", "8f", 0, 0.2184, 0.106]], "relaxed_in": "r²SCAN+rVV10", "starting_structure": "a calculated one from the Alexandria database"}, "ground_state": {"method": "r²SCAN+rVV10", "program": "dft", "energy_above_hull_meV_per_atom": 33, "magnetic_order": "none"}, "notes_on_the_results": {"notes": ["The remaining notes are on the crystal's structure and ground state.", "The crystal's relaxation began in space group Cmc2_1 with 18 atoms in the primitive cell, and ended within 0.03 Å of the higher symmetry of space group Cmcm."]}, "run_times": {"this_property": ["r²SCAN+rVV10 single point with band energies, 5 runs (18 atoms, 20 k-points): from 16 s (bands at 28 k-points) to 66 s (bands at 320 k-points) on 16 vCPUs (Intel Xeon), summing to 3.9 min.", "BoltzTraP2, band interpolation and Boltzmann transport (18 atoms, 10 bands, 278 irreducible k-points): 5 s on 4 vCPUs (AMD EPYC).", "Together these used 62 vCPU-minutes."]}}